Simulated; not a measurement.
{"formula": "C15H11FO", "space_group": "Cc", "property": "Bader charges", "method": {"name": "r²SCAN+rVV10, with Bader's analysis of the density", "program": "our DFT code", "known_error": "In our tests on over 100 crystals, our DFT code's and VASP's mean charges of an element differed by 0.01 e in the median, and by about 0.3 e at most, in perchlorates, where our DFT code's match a calculation with all the electrons."}, "notes": ["Sites are numbered by element in the order of the structure's list, and are given only where an element's atoms differ by 0.05 e or more.", "A Bader charge is not an oxidation state: in a salt it's usually smaller, and in an alloy it also counts how the atoms share the space.", "Our own script averages the atoms' charges, and gives any maximum of the density on a bond between two like atoms of a non-metal or metalloid to those atoms.", "The remaining notes are on the crystal's structure and ground state.", "In a crystal of molecules, the gap in r²SCAN+rVV10 was typically 35 to 45% narrower than by G₀W₀ in our tests."], "structure": {"cell": {"a": 24.689, "b": 5.624, "c": 7.518, "beta": 94.04}, "sites": [["C", "4a", 0, 0.0077, 0], ["C", "4a", 0.0202, 0.44, 0.1722], ["C", "4a", 0.0519, 0.0735, 0.0633], ["C", "4a", 0.0632, 0.2871, 0.1494], ["C", "4a", 0.1729, 0.268, 0.8656], ["C", "4a", 0.194, 0.4532, 0.9723], ["C", "4a", 0.205, 0.0724, 0.8319], ["C", "4a", 0.247, 0.4415, 0.0462], ["C", "4a", 0.2581, 0.0603, 0.9063], ["C", "4a", 0.2796, 0.2447, 0.0143], ["C", "4a", 0.3356, 0.2406, 0.1026], ["C", "4a", 0.3723, 0.0439, 0.0643], ["C", "4a", 0.4241, 0.0525, 0.1326], ["C", "4a", 0.4574, 0.3387, 0.5249], ["C", "4a", 0.4669, 0.1185, 0.6096], ["H", "4a", 0.0275, 0.3917, 0.7403], ["H", "4a", 0.1044, 0.3295, 0.1977], ["H", "4a", 0.1314, 0.2757, 0.8084], ["H", "4a", 0.1692, 0.3933, 0.4981], ["H", "4a", 0.189, 0.0709, 0.2473], ["H", "4a", 0.2639, 0.4174, 0.6311], ["H", "4a", 0.282, 0.0959, 0.3811], ["H", "4a", 0.3577, 0.1029, 0.4809], ["H", "4a", 0.4166, 0.3902, 0.4772], ["H", "4a", 0.4358, 0.2088, 0.2108], ["H", "4a", 0.4935, 0.3386, 0.9333], ["O", "4a", 0.3501, 0.3998, 0.2082], ["F", "4a", 0.0931, 0.0794, 0.5414]], "relaxed_in": "r²SCAN+rVV10", "starting_structure": "a measured one from the Crystallography Open Database"}, "values": {"mean_charges_e": {"C": 0.07, "H": 0.08, "O": -1.19, "F": -0.7}, "charges_of_unlike_sites_e": {"C1": 0.0, "C2": -0.04, "C3": 0.44, "C4": 0.01, "C5": -0.04, "C6": -0.04, "C7": -0.03, "C8": -0.03, "C9": -0.05, "C10": -0.03, "C11": 0.99, "C12": -0.04, "C13": -0.05, "C14": -0.03, "C15": 0.0, "H1": 0.06, "H2": 0.08, "H3": 0.05, "H4": 0.05, "H5": 0.06, "H6": 0.1, "H7": 0.06, "H8": 0.07, "H9": 0.12, "H10": 0.08, "H11": 0.09}, "mean_basin_volumes_Å3": {"C": 10.6, "H": 6.0, "O": 18.7, "F": 15.5}}, "ground_state": {"method": "r²SCAN+rVV10", "program": "our DFT code", "energy_above_hull_meV_per_atom": 218, "magnetic_order": "none"}, "run_times": {"this_property": ["Our DFT code, r²SCAN+rVV10 single point with Bader charges (56 atoms, 80 k-points): 63 s on 16 vCPUs (Intel Xeon)."]}}